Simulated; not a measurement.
{"formula": "VFe9Al2", "space_group": "P4/mmm", "property": "optical response and colour of a metal", "method": {"name": "r²SCAN", "program": "dft", "known_error": "In our tests on 21 metals, its reflectance near 633 nm missed the measured one by 4 percentage points in the median, but by 19 to 28 in copper, TiN and AuAl₂, and in an earlier test by 38 in VN."}, "notes": ["The spectrum is that of independent particles, without local fields or spin–orbit coupling. The free electrons' damping isn't calculated, but taken as 0.1 eV. The transitions between bands are smeared by 0.1 eV, and their lifetimes, which would smooth peaks and dips, are left out.", "A reflectance is a flat surface's at normal incidence, and the colour is that of its mirror reflection in daylight. They and ε are means over polarisations. The film is free-standing and has that mean ε, and the sunlight is AM1.5G. The sphere is far smaller than the wavelength, and a value for a range is a mean over photon energy.", "These are the figures of the magnetic order that is given, and can change much with that order. The plasma energy and colour can be far off if the moments are false.", "The lowest plasmon is taken as the first energy at which ε₁ rises through zero with an ε₂ under 2, or under 5 if that zero is sharp. The strongest peak of energy loss can lie far higher. Over 8 eV ε₁ often grazes zero, so the plasmon can be many eV wide, and another zero could have counted. Its energy hasn't been tested against measurement.", "The remaining notes are on the crystal's structure and ground state.", "r²SCAN puts the magnetic metals Cr, Fe and Co too low in energy beside many of their compounds, so one that has been made can seem unstable, most of all where that element is among its competing phases.", "r²SCAN can give a metal moments that are too large, or that the real one lacks, and can choose the wrong order."], "caution": "The crystal's structure or ground state is in some doubt; see the notes after the results.", "structure": {"cell": {"a": 3.565, "c": 11.393}, "sites": [["V", "1a", 0, 0, 0], ["Fe", "1c", 0.5, 0.5, 0], ["Fe", "2e", 0, 0.5, 0.5], ["Fe", "2h", 0.5, 0.5, 0.337], ["Fe", "4i", 0, 0.5, 0.1722], ["Al", "2g", 0, 0, 0.3358]], "relaxed_in": "r²SCAN", "starting_structure": "a guess, made by putting other elements into another crystal's structure, and relaxing or resizing it with learned potentials"}, "values": {"unscreened_plasma_energy_of_free_electrons_eV": 3.2, "least_unscreened_plasma_energy_over_polarisations_eV": 2.71, "polarisation_of_plasmon_and_onset": "across c", "lowest_plasmon_eV": 19.17, "interband_onset_eV": null, "reflectance_percent": {"450 nm": 58, "550 nm": 61, "633 nm": 63, "650 nm": 64}, "permittivity_at_633_nm": {"ε1": -6.1, "ε2": 29}, "interband_ε2": {"0.5 eV": 65, "0.75 eV": 61, "1 eV": 49, "1.25 eV": 48, "1.5 eV": 38, "2 eV": 28, "3 eV": 15, "5 eV": 6.1}, "plasmonic_quality_−ε1/ε2_at_633_nm": 0.21, "colour_CIELAB": {"L*": 83, "a*": 1, "b*": 3, "C*": 3}, "sunlight_absorbed_by_an_opaque_piece_percent": 37, "daylight_through_a_10_nm_film_percent": 18, "width_of_hyperbolic_range_eV": 0.0, "absorption_of_a_small_sphere_in_water_um2_per_um3": {"400 to 700 nm": 13, "700 to 1350 nm": 3.4}, "mean_interband_ε2_from_800_to_2500_nm": 52}, "ground_state": {"method": "r²SCAN", "program": "dft", "energy_above_hull_meV_per_atom": 60, "magnetic_order": "ferrimagnetic"}, "notes_on_the_results": {"notes": ["The free electrons' plasma energy is 3.20 eV (3.4 across c and 2.7 along c). The plasmon is given for light polarised across c, where the crystal conducts best. That polarisation's ε₁ first rises through zero at 0.46 eV, but with an ε₂ of 67 that is too damped to count as a plasmon. The lowest zero that is sharp, or has little loss, is the plasmon at 19.17 eV.", "For light polarised across c, the ε₂ of the transitions between bands is already over 1 at 0.3 eV, the lowest energy that is looked at, so no onset is given. A clear window, in which it stays under 1 just above the plasmon, is looked for only where the plasmon lies under 5 eV.", "The absorption of a small sphere of it in water has no strong, clear peak between 0.5 and 5 eV, but rises to 87 μm² per μm³ by 5 eV. The sphere's plasmon needs ε₁ near −3.5 and a small ε₂.", "From 1.11 eV to 1.43 eV, ε₁ is negative for one polarisation and positive for another, and that is the widest of several such stretches. But to count as hyperbolic it has to be larger in size than ε₂ in both, and no such range is 0.05 eV wide. Within that stretch it comes nearest at 1.26 eV, where ε is 6.1 + 50i across c and −5.8 + 46i along c.", "The remaining notes are on the crystal's structure and ground state.", "Started from a learned potential's guess instead, DFT relaxes the crystal into another form, with space group P4/mmm and 12.05 Å³ per atom, which is 29 meV per atom lower, and which the energy above the hull doesn't count."]}, "run_times": {"this_property": ["r²SCAN single point with independent-particle optics (12 atoms, 588 k-points, 147-point k-mesh for the optics, 192 bands, k·p interpolation between the k-points, spin-polarised): 95 s on 16 vCPUs (Intel Xeon)."]}}